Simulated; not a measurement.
{"material": "amorphous Sb₂₀Ge₆Te₆₃Se₁₁", "family": "selector and phase-change alloys", "design": {"base": "Te", "second": "Sb", "second_percent": 20, "third": "Ge", "third_percent": 6, "fourth": "Se", "fourth_percent": 11}, "nominal_atomic_percent": {"Ge": 6.0, "Sb": 20.0, "Se": 11.0, "Te": 63.0}, "method": "One cell of this glass, which learned potentials quenched from the melt and DFT then relaxed. One cell's values scatter about the glass's. The melts were cooled under a load, which was chosen to bring six trial glasses near their measured densities. So fast a quench leaves more disorder than a real glass has, and the composition may really crystallise or unmix. The cells were relaxed in r²SCAN+rVV10 at one k-point, without spin, first by VASP and then more tightly by our DFT code, which moved this cell's atoms by up to 0.81 Å. The density, the neighbours, the spectrum and HSE06's levels are our DFT code's, of the cells as it left them. The moduli, the formation energy and any dielectric constant are VASP's, of the cells as VASP had left them. A cell counts as relaxed if no force is over 0.15 eV/Å. A learned potential proposes how the ions follow a strain or a field, and directions in which it slides are pinned. That can leave one cell's modulus a fifth too high. The moduli are Voigt's averages, an upper bound. Neighbours are counted within 0.4 Å of the sum of their covalent radii but not across four-membered rings, and their means are over the atoms. The mean bond length averages each kind of bond's median. The formation energy is from the elements' crystals and molecules, whose runs had their own cutoff and k-meshes, with no correction. The electrons' responses are plain r²SCAN's. The spectrum is our DFT code's, of independent electrons on a 2×2×2 mesh, with the empty bands raised by HSE06's shift. Tauc's line is fitted where α is 100,000 to 400,000 per cm. The index is at 1550 nm, from that spectrum alone. The index leaves out the defects' absorption, below the Tauc gap or under 0.25 eV in r²SCAN. From that cut up to the foot of the range of Tauc's fit, or to 0.2 eV above the cut if that is higher, ε₂ is capped by a curve of Tauc's form, (1 − cut/E)², which is scaled to meet the spectrum there, so that ε₂ falls to zero with no step. That shape is a choice. The cut, and the share of ε₂ that the cap keeps, are the whole glass's. A nearly gapless cell's index can be a fifth from the others'. The gap between a cell's HSE06 levels is left out where its gap at Γ in r²SCAN+rVV10 is under 0.25 eV, as such a cell may have a lower state with spin.", "check_against_measurements": {"summary": "Against measurements on chalcogenide films and glasses, this method's mean error, and its root-mean-square error in a change, were: density 3% low and 4% (32 cases, and 1 with no value); Young's modulus 14% low and 20% (32 cases); index 7% high and 11% (18 cases); dielectric constant κ 4% high and 24% (8 cases, and 2 with no value); Tauc gap 22% low and 29% (27 cases). Over amorphous materials of all sorts, they were 1% high and 2% for 50 bond lengths, and 1% high and 13% for 53 coordination numbers. Between like materials the Tauc gap did no better than predicting no change. There were too few cases to judge dielectric constant κ. No formation energy or thermal conductivity was compared. The check didn't have the cap on the spectrum, or our DFT code's relaxation, spectra and levels, so the errors with those are untested.", "properties": {"density": {"bar": "met", "least_change_taken_as_resolved": "10%"}, "Young's modulus": {"bar": "missed, with an error in a change of 20%, against a bar of 13% and 44% for predicting no change", "least_change_taken_as_resolved": "22%"}, "refractive index": {"bar": "missed, with an error in a change of 11%, against a bar of 3.5% and 22% for predicting no change", "least_change_taken_as_resolved": "13%"}, "mean bond length": {"bar": "missed, with an error in a change of 2.7% among films, against a bar of 2% and 22% for predicting no change", "least_change_taken_as_resolved": "4%"}, "mean coordination number": {"bar": "missed, with an error in a change of 13% (15% among films), against a bar of 10% and 69% for predicting no change", "least_change_taken_as_resolved": "17%"}}, "failed": {"Tauc gap, between like materials": "an error in a change of 29%, against a bar of 9% and 24% for predicting no change"}}, "atoms_in_the_cell": {"Ge": 6, "Sb": 20, "Se": 11, "Te": 63}, "density_g_per_cm3": 5.752, "youngs_modulus_gpa": null, "mean_coordination": 2.68, "mean_bond_length_angstrom": 2.832, "formation_energy_ev_per_atom": 0.009, "refractive_index": 5.077, "bulk_modulus_gpa": null, "shear_modulus_gpa": null, "hse06_gap_between_levels_at_gamma_ev": null, "failures": ["It gave no response to a field. As VASP had left it, its gap in r²SCAN is under 0.25 eV, which is too narrow for a finite field."], "structure_from_the_learned_potential": {"cubic_cell_side_angstrom": 14.973, "positions_angstrom": {"Ge": [[11.699, 5.486, 11.574], [8.724, 5.276, 13.776], [5.97, 2.344, 7.948], [3.542, 0.257, 9.647], [5.841, 5.591, 6.015], [6.274, 11.845, 6.021]], "Sb": [[0.025, 4.453, 1.376], [3.494, 1.397, 13.71], [14.915, 3.506, 12.177], [11.231, 11.683, 13.666], [10.417, 14.702, 1.219], [2.365, 2.69, 4.209], [12.99, 0.587, 4.585], [6.601, 12.204, 10.723], [2.059, 6.197, 7.249], [9.208, 10.797, 8.027], [9.351, 4.065, 8.247], [5.587, 8.336, 8.5], [10.784, 1.836, 12.523], [10.242, 12.548, 4.797], [12.802, 6.625, 7.636], [3.494, 12.981, 3.771], [2.32, 13.084, 12.458], [13.215, 13.024, 7.86], [0.996, 9.901, 1.297], [2.03, 8.527, 10.4]], "Se": [[7.231, 9.708, 6.418], [14.721, 5.079, 8.55], [1.229, 0.503, 12.787], [9.477, 4.179, 11.771], [11.469, 14.544, 6.571], [4.919, 0.207, 7.697], [10.935, 6.624, 9.492], [4.779, 14.666, 11.578], [4.452, 7.57, 6.105], [8.166, 10.08, 10.331], [4.422, 3.89, 6.899]], "Te": [[13.857, 2.698, 6.38], [10.071, 6.407, 2.449], [13.807, 7.389, 4.017], [1.678, 13.349, 9.396], [9.462, 10.246, 2.822], [4.117, 3.522, 11.707], [6.269, 11.11, 13.308], [0.48, 13.51, 5.352], [6.598, 3.051, 10.351], [3.736, 12.095, 6.484], [12.178, 7.61, 14.559], [6.139, 5.53, 13.607], [9.689, 0.508, 10.259], [1.349, 1.172, 6.413], [8.305, 1.501, 14.333], [12.182, 10.476, 6.164], [3.456, 7.189, 2.475], [12.214, 13.008, 2.813], [7.927, 6.367, 7.389], [3.778, 6.368, 9.734], [14.635, 10.594, 4.667], [2.39, 4.031, 14.374], [0.211, 7.401, 13.903], [4.328, 4.537, 1.804], [14.826, 6.336, 11.28], [3.257, 10.201, 14.522], [14.812, 11.638, 13.048], [5.756, 1.409, 1.62], [11.345, 4.53, 6.244], [14.694, 10.814, 10.259], [3.143, 13.396, 0.432], [5.945, 13.491, 14.858], [8.1, 2.189, 6.498], [12.632, 3.052, 10.426], [13.136, 3.598, 14.338], [9.462, 7.738, 13.162], [6.325, 12.29, 3.437], [14.476, 0.085, 9.543], [6.644, 4.855, 3.612], [2.367, 2.598, 9.664], [1.0, 8.722, 7.658], [12.405, 10.071, 0.81], [10.508, 1.963, 3.845], [6.785, 7.542, 11.798], [2.545, 10.128, 3.649], [12.151, 9.791, 10.244], [9.047, 12.329, 0.432], [8.589, 13.772, 12.168], [9.304, 3.725, 0.823], [0.474, 1.784, 2.309], [12.323, 14.296, 13.901], [11.208, 12.453, 9.898], [4.616, 0.915, 4.097], [0.236, 12.583, 0.991], [4.023, 10.55, 9.623], [1.212, 5.887, 4.231], [7.418, 7.642, 3.118], [7.872, 13.249, 7.598], [3.046, 7.639, 13.37], [10.773, 8.418, 4.585], [12.573, 4.971, 3.062], [5.596, 8.613, 1.191], [8.553, 14.814, 3.668]]}}, "structure_relaxed_by_dft": {"cubic_cell_side_angstrom": 15.037, "positions_angstrom": {"Ge": [[11.64, 5.594, 11.559], [8.728, 5.377, 13.792], [5.952, 2.286, 8.028], [3.609, 0.32, 9.946], [5.729, 5.361, 5.957], [6.372, 11.819, 6.157]], "Sb": [[14.959, 4.451, 1.366], [3.161, 1.709, 14.125], [14.893, 3.652, 12.263], [11.506, 11.793, 13.573], [10.262, 14.628, 1.238], [2.404, 2.67, 4.212], [13.015, 0.634, 4.601], [6.607, 12.209, 11.025], [2.151, 6.204, 7.021], [9.204, 10.629, 8.093], [9.186, 3.902, 8.332], [5.618, 8.03, 8.99], [10.776, 1.88, 12.386], [10.474, 12.471, 4.954], [12.753, 6.519, 7.668], [3.55, 13.12, 3.972], [2.173, 13.506, 12.716], [13.313, 13.042, 7.946], [0.409, 10.359, 1.424], [1.863, 8.549, 10.16]], "Se": [[7.179, 9.644, 6.609], [14.62, 5.142, 8.753], [0.95, 0.79, 13.084], [9.434, 4.283, 11.777], [11.538, 14.546, 6.568], [5.01, 0.111, 8.039], [10.83, 6.628, 9.43], [4.697, 14.754, 11.939], [4.403, 7.338, 6.031], [8.264, 10.138, 10.503], [4.32, 3.677, 6.89]], "Te": [[13.812, 2.591, 6.553], [9.956, 6.206, 2.931], [13.928, 7.389, 3.836], [1.723, 13.488, 9.667], [9.379, 10.069, 3.055], [4.172, 3.587, 11.929], [6.129, 11.093, 13.651], [0.753, 13.573, 5.054], [6.686, 3.297, 10.286], [3.84, 12.014, 6.59], [12.309, 7.567, 14.977], [6.146, 5.629, 13.479], [9.632, 0.411, 10.249], [1.408, 1.049, 6.353], [8.202, 1.658, 14.484], [12.628, 10.631, 5.949], [3.657, 7.324, 2.235], [12.204, 13.04, 2.761], [7.891, 6.16, 7.228], [3.53, 6.204, 9.688], [0.274, 10.478, 4.321], [2.169, 4.396, 14.319], [0.297, 7.719, 13.926], [4.492, 4.626, 1.778], [14.768, 6.512, 11.357], [3.391, 10.639, 13.841], [14.788, 11.794, 13.051], [6.067, 1.506, 1.532], [11.397, 4.277, 6.328], [14.791, 10.877, 10.254], [3.175, 13.703, 0.7], [5.978, 13.962, 0.439], [8.03, 2.059, 6.502], [12.607, 3.01, 10.473], [13.034, 3.63, 14.368], [9.947, 7.709, 13.367], [6.554, 12.377, 3.546], [14.562, 0.143, 9.601], [6.639, 4.674, 3.568], [2.395, 2.611, 9.912], [0.928, 8.687, 7.374], [12.27, 10.232, 0.941], [10.656, 1.827, 3.611], [6.977, 7.633, 11.603], [2.905, 10.326, 2.941], [12.284, 9.761, 10.117], [9.044, 12.19, 0.093], [8.705, 13.715, 12.387], [9.314, 3.88, 0.793], [0.541, 1.809, 2.242], [12.255, 14.482, 13.967], [11.314, 12.471, 9.926], [4.615, 0.861, 4.106], [0.162, 13.057, 0.786], [4.122, 10.404, 9.677], [1.319, 5.953, 3.868], [7.479, 7.812, 3.418], [8.064, 13.167, 7.679], [3.056, 7.996, 13.039], [11.035, 8.397, 4.577], [12.659, 4.896, 3.344], [6.107, 8.327, 1.126], [8.511, 14.617, 3.794]]}}, "structure_as_vasp_had_left_it": {"cubic_cell_side_angstrom": 15.016, "positions_angstrom": {"Ge": [[11.651, 5.534, 11.595], [8.716, 5.307, 13.862], [5.947, 2.381, 7.944], [3.54, 0.326, 9.75], [5.767, 5.545, 5.933], [6.373, 11.87, 6.049]], "Sb": [[14.904, 4.362, 1.399], [3.256, 1.518, 14.006], [14.867, 3.491, 12.22], [11.601, 11.687, 13.646], [10.392, 14.713, 1.162], [2.404, 2.73, 4.215], [13.1, 0.552, 4.64], [6.457, 12.331, 10.757], [2.242, 6.257, 6.976], [9.184, 10.671, 7.994], [9.178, 4.056, 8.328], [5.707, 8.24, 9.196], [10.755, 1.886, 12.45], [10.327, 12.572, 4.821], [12.696, 6.566, 7.65], [3.443, 12.986, 3.955], [2.29, 13.254, 12.544], [13.22, 12.982, 7.944], [1.119, 9.98, 1.281], [1.851, 8.448, 10.194]], "Se": [[7.253, 9.709, 6.4], [14.626, 5.135, 8.612], [1.042, 0.503, 12.995], [9.415, 4.239, 11.82], [11.484, 14.505, 6.563], [4.969, 0.21, 7.831], [10.825, 6.624, 9.493], [4.723, 14.73, 11.703], [4.408, 7.486, 5.981], [8.119, 10.193, 10.343], [4.36, 3.796, 6.755]], "Te": [[13.9, 2.635, 6.523], [9.9, 6.209, 2.723], [13.839, 7.362, 3.882], [1.667, 13.457, 9.497], [9.509, 10.153, 2.685], [4.13, 3.571, 11.909], [6.363, 11.38, 13.451], [0.585, 13.427, 5.405], [6.645, 3.307, 10.25], [3.851, 12.033, 6.616], [12.298, 7.597, 0.063], [6.144, 5.696, 13.565], [9.7, 0.435, 10.235], [1.432, 1.3, 6.495], [8.239, 1.42, 14.367], [12.337, 10.542, 6.096], [3.546, 7.271, 2.231], [12.275, 13.068, 2.779], [7.835, 6.346, 7.333], [3.698, 6.238, 9.656], [14.892, 10.665, 4.73], [2.168, 4.167, 14.332], [0.243, 7.479, 13.91], [4.554, 4.642, 1.76], [14.749, 6.321, 11.266], [3.341, 10.334, 14.373], [14.845, 11.598, 13.101], [5.704, 1.524, 1.606], [11.31, 4.374, 6.336], [14.753, 10.779, 10.3], [3.218, 13.555, 0.506], [6.03, 13.868, 0.136], [8.056, 2.206, 6.451], [12.548, 3.019, 10.432], [13.007, 3.572, 14.342], [9.941, 7.674, 13.484], [6.45, 12.47, 3.491], [14.446, 0.068, 9.599], [6.734, 4.831, 3.563], [2.43, 2.68, 9.792], [0.913, 8.704, 7.408], [12.505, 10.27, 1.017], [10.687, 1.887, 3.761], [7.004, 7.699, 11.745], [2.759, 10.138, 3.561], [12.217, 9.721, 10.149], [9.14, 12.291, 0.189], [8.579, 13.76, 12.162], [9.266, 3.673, 0.793], [0.479, 1.719, 2.347], [12.403, 14.376, 13.979], [11.247, 12.416, 9.981], [4.626, 0.876, 4.088], [0.313, 12.664, 0.955], [3.984, 10.47, 9.955], [1.256, 5.867, 3.95], [7.453, 7.877, 3.089], [8.071, 13.231, 7.568], [2.972, 7.869, 13.096], [10.904, 8.377, 4.43], [12.603, 4.872, 3.347], [5.746, 8.725, 1.038], [8.549, 14.786, 3.719]]}}, "notes_on_the_results": {"why_null": "Values of hse06_gap_between_levels_at_gamma_ev that aren't known to be sound are left out. Values of youngs_modulus_gpa, bulk_modulus_gpa and shear_modulus_gpa that aren't known to be sound are left out."}, "run_times": ["melt and quench on a learned NEP in LAMMPS, and an anneal on PET-MAD-S 1.6, 6 runs (100 atoms): 886 to 927 s each on 4 vCPUs (AMD EPYC).", "r²SCAN+rVV10 relaxation in our DFT code, 5 runs (100 atoms): 164 to 294 s each on 8 vCPUs (AMD EPYC).", "r²SCAN optical spectrum and HSE06 levels in our DFT code, 5 runs (100 atoms): 133 to 180 s each on 16 vCPUs (AMD EPYC)."]}